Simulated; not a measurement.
{"formula": "YPtSn", "space_group": "Pnma", "property": "electric field gradients and quadrupole couplings", "method": {"name": "r²SCAN", "program": "dft", "known_error": "These runs use's own PAW data, which differ from the ground state's."}, "notes": ["The gradients are for atoms at rest. Vzz is the tensor's principal value of largest size.", "Spin–orbit coupling is left out, which can move the gradients at and beside Pt and Sn. In our tests it moved some heavy elements' by next to nothing, and Bi's in Bi₂Se₃ by over half.", "We haven't compared a gradient at Pt with measurement, so the known error doesn't cover it.", "The remaining notes are on the crystal's structure and ground state.", "A real form can lie above another if it is made at high pressure or temperature. DFT can also misrank two forms, as r²SCAN puts rutile above anatase, and hcp Co above bcc."], "caution": "Some of these results are doubtful; see the notes after them.", "structure": {"cell": {"a": 7.219, "b": 4.542, "c": 7.994}, "sites": [["Y", "4c", 0.0106, 0.25, 0.1966], ["Pt", "4c", 0.2854, 0.25, 0.91], ["Sn", "4c", 0.1787, 0.25, 0.585]], "relaxed_in": "r²SCAN", "starting_structure": "a calculated one from the Materials Project"}, "values": {"sites": {"Y": {"Vzz_1e21_V_per_m2": 1.06, "asymmetry": 0.05}, "Pt": {"Vzz_1e21_V_per_m2": 10.7, "asymmetry": 0.39, "Vzz_axis": "towards a neighbouring Sn"}, "Sn": {"Vzz_1e21_V_per_m2": 10.9, "asymmetry": 0.01}}}, "ground_state": {"method": "r²SCAN", "program": "dft", "energy_above_hull_meV_per_atom": 12, "magnetic_order": "none"}, "notes_on_the_results": {"notes": ["By Löwdin's projections in the DFT code, Pt's d orbitals hold 9.04 electrons, and dxy + dx²−y² − (dxz + dyz)/2 − dz² is −0.03, with z along the axis of Vzz. These counts move charge from anions to cations, so they compare only between sites with like neighbours, and to about 0.03 electron. A positive imbalance makes Vzz more positive, but uneven p orbitals, which aren't counted, often outweigh it.", "The gradient at Pt is what is left of large parts that cancel.", "At Y and Sn, a coarser mesh of k-points may change the gradient by up to a quarter, or by 0.04 × 10²¹ V/m² where it is small.", "The remaining notes are on the crystal's structure and ground state.", "The crystal lies 12 meV per atom above another structure of this formula, one built by analogy with a form of TbPtSn, in space group P-62m."]}, "run_times": {"this_property": ["r²SCAN single point with electric field gradients (12 atoms, 672 k-points): 92 s on 4 vCPUs (Intel Xeon).", "r²SCAN single point with electric field gradients on a coarser k-mesh as a check (12 atoms, 320 k-points): 64 s on 4 vCPUs (Intel Xeon).", "r²SCAN single point (12 atoms, 320 k-points): 30 s on 4 vCPUs (AMD EPYC).", "Together these used 12 vCPU-minutes."]}}